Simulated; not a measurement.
{"formula": "Tl3AgU2Te6", "space_group": "C2/m", "property": "relaxed structure and formation energy", "method": {"name": "r²SCAN+rVV10", "program": "dft", "known_error": "On compounds of Pa to Cm in our tests, with or without rVV10, it missed over 50 measured formation enthalpies by 0.07 to 0.08 eV per atom and 147 volumes by 2.2% on average. Its competing phases and elements may have used any of our builds. Put on one zero, their energies agreed within 0.13 meV per atom in nine of ten, but about one magnetic run in fifty ended in another state."}, "notes": ["A learned potential took the relaxation's first steps, and DFT finished it. No distortion of lower symmetry was looked for, except any that an order of spins or orbitals brings, so the crystal may be unstable against one.", "The values with spin–orbit coupling rest on a further run, with no atom moved and the spins started along c. All the others leave it out. With Pa to Cm we haven't tested the coupling's effect on the formation energy against measurement, and it can differ much between functionals and between programs.", "The hull is built from a list of measured and predicted phases of these elements, in the same method. Most of those were relaxed by a learned potential and then loosely by DFT, which in a few left the potential's cell as it was.", "In our tests the cohesive energies of 22 transition metals missed by 0.4 eV per atom on average, and a compound carries its elements' errors in proportion.", "In our tests the cohesive energies of Th to Cm missed by up to 1 eV per atom.", "Without spin–orbit coupling, which lowers free atoms of Tl, Pb, Bi and Po, the cohesive energy is too high.", "A label such as Tl1 counts that element's sites, in the structure's order.", "The formation energy is relative to hcp Tl, fcc Ag, α-U and trigonal Te.", "Our list of phases has no other structure of this formula, so none was compared.", "A partly filled 5f shell has several states in r²SCAN, and a calculation can end in one that is up to 0.1 eV per atom above the lowest, with another gap and another ranking of the magnetic orders. In our tests, r²SCAN's volumes for metals with moments on uranium ran from 4% too small to 7% too large.", "The moments on uranium are the spins alone, without the orbital moment, which opposes the spin and is usually as large or larger. The real moments on uranium, and their order, may be quite different, and in many such metals they vanish.", "Uranium has no stable isotope, so this crystal is radioactive.", "r²SCAN+rVV10 can give a metal moments that are too large, or that the real one lacks, and can choose the wrong order."], "caution": "Some of these results are doubtful; see the notes after them.", "structure": {"cell": {"a": 7.556, "b": 13.12, "c": 8.513, "beta": 106.96}, "sites": [["Tl", "2a", 0, 0, 0], ["Tl", "4g", 0, 0.3351, 0], ["Ag", "2d", 0, 0.5, 0.5], ["U", "4h", 0, 0.1665, 0.5], ["Te", "4i", 0.2344, 0, 0.7111], ["Te", "8j", 0.2421, 0.3293, 0.7186]], "relaxed_in": "r²SCAN+rVV10", "before_relaxation": {"source": "a calculated one from the Alexandria database", "space_group": "C2/m", "cell": {"a": 7.605, "b": 13.202, "c": 8.598, "beta": 106.96}, "sites": [["Tl", "2a", 0, 0, 0], ["Tl", "4g", 0, 0.3349, 0], ["Ag", "2d", 0, 0.5, 0.5], ["U", "4h", 0, 0.1671, 0.5], ["Te", "4i", 0.2312, 0, 0.7088], ["Te", "8j", 0.242, 0.3292, 0.7148]]}}, "values": {"formation_energy_eV_per_atom": -0.633, "energy_above_hull_meV_per_atom": 46, "cohesive_energy_eV_per_atom": 3.74, "band_gap_eV": 0.0, "states_at_fermi_level_per_eV_per_atom": 0.19, "unenhanced_sommerfeld_coefficient_mJ_per_K2_per_mol_of_atoms": 0.45, "density_g_per_cm3": 8.07, "volume_Å3_per_atom": 33.64, "magnetic_order": "ferromagnetic", "kind_of_order_is_decided_in_this_method": false, "net_moment_μB_per_formula_unit": 4.0, "formation_energy_with_spin_orbit_eV_per_atom": -0.604, "band_gap_with_spin_orbit_eV": 0.0, "states_at_fermi_level_with_spin_orbit_per_eV_per_atom": 0.2, "dimensions_of_bonding": 3, "is_polar": false, "nearest_neighbours_Å": {"U–Te": 3.05, "Ag–Te": 3.06, "Tl–Te": 3.39}, "neighbours": {"Tl1": "6 Te (2 at 3.42 and 4 at 3.44 Å) [TlTe₆ octahedron, angles 79 to 101°]", "Tl2": "6 Te (2 at 3.39, 2 at 3.41 and 2 at 3.45 Å) [TlTe₆ octahedron, angles 78 to 102°]", "Ag": "6 Te (2 at 3.06 and 4 at 3.14 Å) [AgTe₆ octahedron]", "U": "6 Te (2 at 3.05 and 4 at 3.06 Å) [UTe₆ octahedron]", "Te1": "2 U at 3.05 Å, 1 Ag at 3.06 Å and 3 Tl (1 at 3.42 and 2 at 3.45 Å)", "Te2": "2 U at 3.06 Å, 1 Ag at 3.14 Å and 3 Tl (1 at 3.39, 1 at 3.41 and 1 at 3.44 Å)"}, "lowest_mixture_of_other_formulas": [{"formula": "Tl2UTe3", "space_group": "C2/m", "share_of_atoms": 0.5, "formation_energy_eV_per_atom": -0.7, "structure_is_from": "Alexandria"}, {"formula": "TlAgUTe3", "space_group": "Cmcm", "share_of_atoms": 0.5, "formation_energy_eV_per_atom": -0.659, "structure_is_from": "OQMD"}], "energy_above_that_mixture_meV_per_atom": 46}, "notes_on_the_results": {"notes": ["The states at the Fermi level are averaged over about 0.1 eV. Its bands overlap so little that this average may be what gives it most of them, so they and the Sommerfeld coefficient are only rough.", "Through its 6 Te, each Tl shares edges with 6 Tl, 2 Ag and 4 U, and corners with 2 Ag and 4 U. Through its 6 Te, Ag shares edges with 6 Tl and 6 U, and corners with 6 Tl. Through its 6 Te, U shares edges with 6 Tl, 3 Ag and 3 U, and corners with 6 Tl.", "The magnetic order is undecided, since the states that were compared may fill their orbitals differently.", "The gap depends on the magnetic order: on the k-points of the final runs in r²SCAN+rVV10, an order with opposed spins at +4.9 meV per U has a gap of about 0.3 eV, where the given order has none.", "It has no gap, as the valence and conduction bands overlap, by at least 0.11 eV. DFT can miss strong correlation in the 5f bands of uranium, so the real states at the Fermi level may be quite different.", "With spin–orbit coupling it has no gap, as the valence and conduction bands, of both spins together, overlap by at least 0.05 eV. Without it there is none, as they overlap by at least 0.11 eV. The two overlaps come from different k-points, so a change in them needn't all be the coupling's.", "Its bands, in r²SCAN+rVV10, touch or overlap only slightly, and that functional can close a real gap."]}, "run_times": {"relaxation_and_ground_state": ["The learned potential PET-OMat, first guess at the structure, which DFT may not use (12 atoms): 10 s on 4 vCPUs (AMD EPYC).", "r²SCAN+rVV10 single point (12 atoms, 3×3×3 k-mesh, spin-polarised): 86 s on 4 vCPUs (Intel Xeon).", "r²SCAN+rVV10 single point, 17 runs (light settings): from 9 s (12 atoms, 100 k-points) to 1.7 min (24 atoms, 48 k-points, spin-polarised) on 16 vCPUs (Intel Xeon), summing to 16 min.", "r²SCAN+rVV10 relaxation, 7 runs (spin-polarised): from 4.8 min (12 atoms, 240 k-points, 2 steps) to 16 min (24 atoms, 32 k-points, 8 steps) on 16 vCPUs (Intel Xeon), summing to 63 min.", "r²SCAN+rVV10 relaxation, 4 runs (24 atoms, spin-polarised): from 8.4 min (54 k-points, 2 steps) to 20 min (32 k-points, 8 steps) on 32 vCPUs (Intel Xeon), summing to 53 min.", "r²SCAN+rVV10 single point (24 atoms, 60 k-points, spin-polarised): 4.7 min on 32 vCPUs (Intel Xeon).", "r²SCAN+rVV10 single point (24 atoms, 54 k-points, spin-polarised): 6.6 min on 16 vCPUs (Intel Xeon).", "r²SCAN+rVV10 single point with band energies, 2 runs (12 atoms, 240 k-points, bands at 196 k-points, spin-polarised): 2.1 to 2.2 min each on 16 vCPUs (Intel Xeon).", "r²SCAN+rVV10 single point with band energies, 4 runs (12 atoms, 240 k-points, spin-polarised): from 7.5 min (bands at 17 k-points) to 52 min (bands at 196 k-points) on 16 vCPUs (Intel Xeon), summing to 79 min.", "r²SCAN+rVV10 single point with band energies (12 atoms, 240 k-points, bands at 196 k-points, spin-polarised): 5.8 min on 32 vCPUs (Intel Xeon).", "r²SCAN+rVV10 single point with density of states (12 atoms, 48 k-points, 384-point k-mesh for the density of states, spin-polarised): 61 s on 16 vCPUs (Intel Xeon).", "r²SCAN+rVV10+SOC single point with density of states (12 atoms, 48 k-points, 384-point k-mesh for the density of states): 2.7 min on 16 vCPUs (Intel Xeon).", "r²SCAN+rVV10+SOC single point with band energies (12 atoms, 48 k-points, bands at 16 k-points): 48 s on 16 vCPUs (Intel Xeon).", "Together these used 80 vCPU-hours."]}}